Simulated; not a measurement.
{"formula": "Bi2CoMnO6", "space_group": "C2/c", "property": "surface energy and band edges", "of": {"face": "(1 1 1)", "termination": "O (out of Bi2O2), with Bi2O (out of Bi2O2) at 0.24 Å and O at 1.57 Å beneath it as cut"}, "method": {"name": "r²SCAN+U (U = 2.3 eV on Co and 1.7 eV on Mn) on a slab", "program": "dft", "known_error": "Magnets with a gap are untested, and on ten faces of other crystals ionisation energies were on average 0.8 eV too low in r²SCAN and 0.4 eV off in HSE06, and up to 1.7 and 1.1 too low. No slab in those tests had a U."}, "notes": ["The slab was started in the crystal's magnetic order, and no other was tried at the face.", "The band edges are the crystal's own, and leave out the face's states in the gap.", "The moments are sizes, for each element's outermost atoms, however deep those lie. Each is within a sphere whose radius is about 0.4 of its atom's shortest bond, so a change in that bond at the face changes the value by that alone.", "The cut isn't flat, but goes round some atoms.", "The cut breaks 6.6 Bi–O (2.44 to 2.65 Å), 3.3 Co–O (2.08 Å) and 3.3 Mn–O (1.90 Å) bonds per nm², besides 9.9 Bi–O (2.73 to 3.01 Å) contacts, for the two new faces together.", "The slab is bare and stoichiometric. A learned potential (PET-OMat) chose its cut and starting positions, from which r²SCAN+U relaxed it, with its middle held. A reconstruction may have been missed.", "The remaining notes are on the crystal's structure and ground state.", "In our tests on oxides, the gap in r²SCAN with a U missed measured ones by 0.5 eV on average, and was about as often too wide as too narrow.", "r²SCAN+U can choose the wrong magnetic order, or give one to a crystal that really has none."], "caution": "Some of these results are doubtful; see the notes after them.", "structure": {"cell": {"a": 9.548, "b": 5.445, "c": 9.645, "beta": 107.98}, "sites": [["Bi", "8f", 0.1328, 0.2183, 0.6251], ["Co", "4e", 0, 0.2428, 0.25], ["Mn", "4c", 0.25, 0.25, 0], ["O", "8f", 0.0921, 0.1922, 0.0808], ["O", "8f", 0.1522, 0.0412, 0.8413], ["O", "8f", 0.1617, 0.4628, 0.3879]], "relaxed_in": "r²SCAN+U (U = 2.3 eV on Co and 1.7 eV on Mn)", "starting_structure": "a calculated one from the Materials Project", "slab": {"atoms": 100, "thickness_A": 19.6, "surface_cell": {"a": 5.5, "b": 11.08, "gamma": 89.4}}}, "values": {"surface_energy_J_per_m2": 0.81, "ionisation_energy_eV": 5.13, "electron_affinity_eV": 3.83, "gap_at_face_eV": 1.12, "empty_surface_states_below_conduction_bottom_eV": 0.18, "tensile_surface_stress_averaged_over_directions_N_per_m": 1.2, "outer_atoms_move_out_from_slab_middle_A": {"O": -0.1}, "moment_within_spheres_of_topmost_atoms_μB": {"Co": 2.55, "Mn": 2.69}, "their_moment_within_spheres_in_the_crystal_μB": {"Co": 2.56, "Mn": 2.75}}, "ground_state": {"method": "r²SCAN+U", "program": "dft", "energy_above_hull_meV_per_atom": 22, "magnetic_order": "ferromagnetic"}, "notes_on_the_results": {"notes": ["A calculation of the band edges in HSE06 failed.", "In the slab's middle, the orbitals that have a U started from the crystal's own filling. Near its faces they went on from a thinner slab's, which had started from that too. The free atoms were slightly shaken. Some or all of the outer Co ions ended in another filling than the crystal's. The outer ions' other fillings weren't searched, and one may lie lower.", "The values leave out spin–orbit coupling, which takes the crystal's gap from 1.30 to 1.24 eV, and can move both band edges.", "The remaining notes are on the crystal's structure and ground state.", "The crystal's relaxation began in space group C2 with 20 atoms in the primitive cell, and ended within 0.03 Å of the higher symmetry of space group C2/c."]}, "run_times": {"this_property": ["The learned potential PET-OMat, first guess at the structure, which DFT may not use (20 atoms): 15 s on 4 vCPUs (AMD EPYC).", "The learned potential PET-OMat, screening and relaxations of candidate slabs, 4 runs (at most 96 atoms): from 73 s (1 face) to 7.5 min (15 faces) on 16 vCPUs (AMD EPYC), summing to 12 min.", "r²SCAN+U relaxation in a fixed cell, 10 runs (spin-polarised): from 40 s (20 atoms, 72 k-points, 5 steps) to 16 min (100 atoms, 15 k-points, cell with vacuum, 9 steps) on 16 vCPUs (AMD EPYC), summing to 52 min.", "r²SCAN+U single point, 2 runs (20 atoms, spin-polarised): 39 s (48 k-points) and 42 s (56 k-points) on 4 vCPUs (AMD EPYC).", "r²SCAN+U single point, 21 runs (spin-polarised): from 11 s (20 atoms, 72 k-points) to 16 min (60 atoms, 100 k-points, cell with vacuum) on 16 vCPUs (AMD EPYC), summing to 78 min.", "r²SCAN+U single point, 3 runs (100 atoms, 60 k-points, spin-polarised, cell with vacuum): 20 to 24 min each on 32 vCPUs (AMD EPYC), summing to 65 min.", "r²SCAN+U single point with band energies, 3 runs (bands at 22 k-points, spin-polarised, cell with vacuum): from 6.5 min (100 atoms, 8 k-points) to 13 min (120 atoms, 12 k-points) on 16 vCPUs (AMD EPYC), summing to 28 min.", "r²SCAN+U single point with band energies (20 atoms, 32 k-points, bands at 1 k-point, spin-polarised): 26 s on 4 vCPUs (AMD EPYC).", "HSE06 single point (20 atoms, 32 k-points, spin-polarised): 47 s on 16 vCPUs (AMD EPYC).", "HSE06 single point, unfinished, 2 runs (60 atoms, 6 k-points, spin-polarised, cell with vacuum): 20 h each on 16 vCPUs (AMD EPYC).", "Together these used 720 vCPU-hours.", "These runs were for 7 cuts of its faces together."]}}